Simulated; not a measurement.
{"material": "HfZn₂ on c-BN(110)", "family": "contacts to nitride semiconductors", "design": {"semiconductor": "c-BN", "face": "(110)", "contact": "HfZn2"}, "name": "HfZn₂ on c-BN(110)", "semiconductor": "c-BN", "semiconductor_face": "(110)", "contact": "HfZn2", "contact_structure": "relaxed from COD 7221109", "contact_space_group": "Fd-3m", "spin": "none, so any magnetic order is left out", "terminating_element": null, "segregated_element": null, "method": "Periodic cells of alternating semiconductor and contact, each with two interfaces and its own orientation of the contact, which takes the strain. The learned potential PET-MAD chose each cell's endings and arrangement. Our DFT code then relaxed all but the semiconductor's middle in r²SCAN (PAW, 480 eV). A barrier joins r²SCAN's Fermi level to the bulk's HSE06 band edges through the electrostatic potential in that middle, with spin–orbit coupling in the valence edge. It and the interface energy are means of the cell's two interfaces. The interface energy is against the bulk semiconductor and the strained contact, whose strain energy is the learned potential's, at the chemical potentials given, which are in the middle of any range that is left free, and against the pure element for any added atoms. That with no reservoir has each cell at the potentials that favour it least, of those that the two crystals allow. A relaxation has settled once its forces are under 0.12 eV/Å and the next step promises under 0.03 eV, or once they are under 0.35 eV/Å and two steps have gained under 0.03 eV.", "check_against_measurements": {"summary": "This method failed its comparison with measurements on such contacts. Against published electron barriers of 13 contacts on GaN and AlN, it was 1.16 eV off (root mean square), though studies of n-type and p-type layers differ by more than that among themselves. Within one study, the difference between two contacts was 1.00 eV off, which is worse than the 0.42 eV of predicting none. AlGaN₂, BN, most compounds and interface energies are unchecked. That comparison came before the search was made to favour stoichiometric faces, and a rerun of most of its cases was still worse than predicting none. The calculated gaps of GaN and AlN are 3.15 and 5.61 eV, against a measured 3.43 (Liu et al., MRS Proceedings) and 6.02 (Physical Review B 82, 075208, 2010). So these values are this method's, and aren't known to be a real contact's.", "properties": {}}, "notes": ["with one cell, the barrier is that of the arrangement found, and another search could give a different one", "every interface is clean and at 0 K; the search lets the outer 3 to 4 Å of each crystal mix, which for a reactive metal can take up most or all of the contact, as that may be only 11 Å thick", "the search is short and can miss the lowest arrangement, and the barriers have no image lowering or band bending", "the k-mesh is shifted to leave out the zone's centre, so states at a band's very edge aren't sampled; a negative barrier means that the Fermi level lies in the band, and its size is rough", "VASP supplied the band edges' small steps from the k-mesh to the true extrema, and the spin–orbit shift", "in choosing the cells, any more or less N than a stoichiometric face has was priced at whichever end of the semiconductor's range of chemical potentials favours it least"], "electron_barrier_eV": 2.81, "hole_barrier_eV": 2.97, "hse06_band_gap_eV": 5.78, "interface_energy_J_per_m2": 2.49, "interface_energy_with_no_reservoir_J_per_m2": 3.14, "values_are": "means over the cells", "cells_without_a_result": 0, "barrier_standard_error_eV": 0.27, "barrier_standard_error_is": "from the 0.27 eV by which such a contact's cells usually scatter", "chemical_potentials_against_the_elements_eV": {"B": -1.32, "N": -1.32, "Hf": -0.38, "Zn": -0.19}, "cells": [{"contact_face": "(110)", "contact_strains_percent": [-0.8, -0.8], "area_angstrom2": 36.9, "formula": "B54Hf12N56Zn22", "electron_barrier_eV": 2.81, "hole_barrier_eV": 2.97, "interface_energy_J_per_m2": 2.49, "k_mesh": [6, 4, 1], "largest_force_eV_per_angstrom": 0.306, "relaxation_settled": true, "thickest_mixed_layer_angstrom": 0.0, "contact_atoms": 34, "contact_atoms_over_3.6_angstrom_from_the_semiconductors": 22, "structure_from_the_learned_potential": {"lattice_angstrom": [[5.11, 0.0, 0.0], [0.0, 7.227, 0.0], [1.264, -1.8, 32.953]], "species": ["Hf", "Zn", "Zn", "Hf", "Zn", "Zn", "Zn", "Zn", "Hf", "Hf", "N", "N", "B", "N", "N", "B", "B", "N", "B", "B", "N", "N", "B", "N", "B", "B", "N", "N", "B", "N", "N", "B", "B", "N", "N", "N", "N", "B", "B", "B", "B", "N", "N", "N", "N", "B", "B", "B", "B", "N", "N", "N", "N", "B", "B", "B", "B", "N", "N", "N", "N", "B", "B", "B", "B", "N", "N", "N", "N", "B", "B", "B", "B", "N", "N", "N", "N", "B", "B", "B", "B", "N", "N", "N", "B", "N", "B", "B", "B", "B", "B", "N", "N", "N", "N", "B", "B", "B", "B", "N", "N", "B", "N", "N", "B", "B", "B", "N", "N", "N", "B", "B", "N", "B", "B", "N", "N", "B", "N", "N", "Hf", "Hf", "Zn", "Zn", "Zn", "Zn", "Hf", "Zn", "Zn", "Hf", "Zn", "Zn", "Zn", "Zn", "Hf", "Hf", "Zn", "Zn", "Zn", "Zn", "Hf", "Hf", "Zn", "Zn"], "cartesian_positions_angstrom": [[1.284, 1.693, -11.419], [2.548, 6.224, -11.404], [0.021, 6.223, -11.403], [3.84, 3.621, -11.277], [3.837, 0.582, -9.984], [1.284, 4.462, -9.887], [0.024, 2.443, -9.071], [2.54, 2.446, -9.07], [1.28, 6.988, -8.792], [3.834, 4.954, -7.904], [0.074, 6.31, -7.076], [2.486, 6.311, -7.076], [1.278, 1.914, -6.981], [5.084, 2.725, -6.982], [2.587, 2.72, -6.982], [1.281, 5.521, -6.837], [3.838, 1.977, -6.786], [3.837, 0.868, -5.806], [5.112, -0.02, -5.782], [2.559, -0.019, -5.784], [1.278, 0.892, -5.782], [1.287, 4.501, -5.74], [5.104, 3.632, -5.689], [3.836, 4.46, -5.717], [2.574, 3.626, -5.689], [3.828, 5.413, -4.488], [2.552, 6.33, -4.485], [-0.008, 6.33, -4.486], [1.28, 1.793, -4.456], [0.013, 2.696, -4.46], [2.553, 2.689, -4.459], [1.273, 5.44, -4.433], [3.842, 1.806, -4.429], [3.832, 4.517, -3.194], [3.832, 0.903, -3.194], [1.278, 4.517, -3.194], [1.278, 0.903, -3.194], [0.0, 0.0, -3.194], [0.0, 3.613, -3.194], [2.555, 0.0, -3.194], [2.555, 3.613, -3.194], [0.0, 6.323, -1.916], [0.0, 2.71, -1.916], [2.555, 6.323, -1.916], [2.555, 2.71, -1.916], [1.278, 1.807, -1.916], [1.278, 5.42, -1.916], [3.832, 1.807, -1.916], [3.832, 5.42, -1.916], [1.278, 0.903, -0.639], [1.278, 4.517, -0.639], [3.832, 0.903, -0.639], [3.832, 4.517, -0.639], [2.555, 3.613, -0.639], [2.555, 7.227, -0.639], [5.11, 3.613, -0.639], [5.11, 7.227, -0.639], [2.555, 2.71, 0.639], [2.555, 6.323, 0.639], [0.0, 2.71, 0.639], [0.0, 6.323, 0.639], [3.832, 5.42, 0.639], [3.832, 1.807, 0.639], [1.278, 5.42, 0.639], [1.278, 1.807, 0.639], [3.832, 4.517, 1.916], [3.832, 0.903, 1.916], [1.278, 4.517, 1.916], [1.278, 0.903, 1.916], [0.0, 0.0, 1.916], [0.0, 3.613, 1.916], [2.555, 0.0, 1.916], [2.555, 3.613, 1.916], [0.0, 6.323, 3.194], [0.0, 2.71, 3.194], [2.555, 6.323, 3.194], [2.555, 2.71, 3.194], [1.278, 1.807, 3.194], [1.278, 5.42, 3.194], [3.832, 1.807, 3.194], [3.832, 5.42, 3.194], [3.835, 4.51, 4.468], [1.277, 4.512, 4.471], [1.276, 0.906, 4.47], [2.556, 3.609, 4.452], [3.83, 0.908, 4.47], [0.003, 3.603, 4.461], [5.11, 0.006, 4.455], [2.554, 0.004, 4.456], [3.832, 5.419, 5.723], [1.279, 5.425, 5.723], [0.003, 2.692, 5.748], [2.556, 6.323, 5.735], [5.108, 6.323, 5.737], [2.555, 2.703, 5.746], [1.282, 1.798, 5.741], [3.832, 1.8, 5.743], [-0.002, 0.019, 6.983], [2.552, 3.615, 6.978], [3.834, 4.5, 7.002], [1.269, 4.503, 7.002], [-0.002, 3.604, 6.998], [3.829, 0.91, 7.039], [1.28, 0.902, 7.035], [2.558, -0.007, 7.038], [3.815, 5.434, 8.235], [1.287, 5.444, 8.232], [2.554, 6.268, 8.253], [-0.008, 6.309, 8.28], [5.106, 2.703, 8.326], [3.826, 1.792, 8.339], [1.273, 1.788, 8.333], [2.547, 2.674, 8.352], [2.547, 3.779, 9.336], [5.105, 0.113, 9.365], [1.295, 4.534, 9.525], [3.799, 4.53, 9.53], [5.104, 3.717, 9.53], [3.896, 0.89, 9.629], [1.205, 0.891, 9.627], [2.552, 6.748, 10.445], [-0.002, 1.566, 11.337], [3.85, 4.236, 11.625], [1.255, 4.243, 11.624], [5.105, 6.265, 12.442], [2.55, 2.374, 12.529], [2.55, 5.433, 13.825], [3.844, 0.804, 13.958], [1.258, 0.806, 13.959], [5.104, 3.501, 13.975], [-0.002, 6.219, 15.13], [2.55, 2.666, 15.139], [3.824, 4.45, 16.462], [1.277, 4.45, 16.462], [2.55, 7.144, 16.456], [5.106, 1.728, 16.51], [2.552, 2.633, 17.749], [5.105, 6.247, 17.756], [1.269, 0.838, 19.042], [3.831, 0.838, 19.043], [5.104, 3.532, 19.049], [2.55, 5.345, 18.998], [-0.004, 6.279, 20.363], [2.549, 2.611, 20.377]]}, "structure_relaxed_in_r2scan": {"lattice_angstrom": [[5.11, 0.0, 0.0], [0.0, 7.227, 0.0], [1.278, -1.819, 33.064]], "species": ["Hf", "Zn", "Zn", "Hf", "Zn", "Zn", "Zn", "Zn", "Hf", "Hf", "N", "N", "B", "N", "N", "B", "B", "N", "B", "B", "N", "N", "B", "N", "B", "B", "N", "N", "B", "N", "N", "B", "B", "N", "N", "N", "N", "B", "B", "B", "B", "N", "N", "N", "N", "B", "B", "B", "B", "N", "N", "N", "N", "B", "B", "B", "B", "N", "N", "N", "N", "B", "B", "B", "B", "N", "N", "N", "N", "B", "B", "B", "B", "N", "N", "N", "N", "B", "B", "B", "B", "N", "N", "N", "B", "N", "B", "B", "B", "B", "B", "N", "N", "N", "N", "B", "B", "B", "B", "N", "N", "B", "N", "N", "B", "B", "B", "N", "N", "N", "B", "B", "N", "B", "B", "N", "N", "B", "N", "N", "Hf", "Hf", "Zn", "Zn", "Zn", "Zn", "Hf", "Zn", "Zn", "Hf", "Zn", "Zn", "Zn", "Zn", "Hf", "Hf", "Zn", "Zn", "Zn", "Zn", "Hf", "Hf", "Zn", "Zn"], "cartesian_positions_angstrom": [[1.276, 1.766, -11.462], [2.534, 6.284, -11.427], [0.019, 6.285, -11.427], [3.831, 3.698, -11.278], [3.831, 0.729, -10.093], [1.276, 4.512, -9.91], [0.026, 2.513, -9.057], [2.526, 2.513, -9.057], [1.276, 7.04, -8.833], [3.83, 4.979, -7.849], [0.069, 6.373, -7.089], [2.482, 6.373, -7.088], [1.276, 1.883, -6.995], [5.076, 2.718, -6.979], [2.585, 2.719, -6.98], [1.275, 5.537, -6.887], [3.83, 1.976, -6.768], [3.832, 0.882, -5.78], [5.116, -0.002, -5.802], [2.545, 0.002, -5.804], [1.274, 0.915, -5.762], [1.276, 4.516, -5.754], [5.096, 3.639, -5.711], [3.83, 4.473, -5.703], [2.565, 3.637, -5.708], [3.829, 5.427, -4.499], [2.554, 6.336, -4.488], [-0.004, 6.332, -4.485], [1.277, 1.804, -4.467], [0.005, 2.704, -4.456], [2.55, 2.702, -4.453], [1.277, 5.443, -4.46], [3.833, 1.814, -4.442], [3.832, 4.517, -3.194], [3.832, 0.903, -3.194], [1.278, 4.517, -3.194], [1.278, 0.903, -3.194], [0.0, 0.0, -3.194], [0.0, 3.613, -3.194], [2.555, 0.0, -3.194], [2.555, 3.613, -3.194], [0.0, 6.323, -1.916], [0.0, 2.71, -1.916], [2.555, 6.323, -1.916], [2.555, 2.71, -1.916], [1.278, 1.807, -1.916], [1.278, 5.42, -1.916], [3.832, 1.807, -1.916], [3.832, 5.42, -1.916], [1.278, 0.903, -0.639], [1.278, 4.517, -0.639], [3.832, 0.903, -0.639], [3.832, 4.517, -0.639], [2.555, 3.613, -0.639], [2.555, 7.227, -0.639], [5.11, 3.613, -0.639], [5.11, 7.227, -0.639], [2.555, 2.71, 0.639], [2.555, 6.323, 0.639], [0.0, 2.71, 0.639], [0.0, 6.323, 0.639], [3.832, 5.42, 0.639], [3.832, 1.807, 0.639], [1.278, 5.42, 0.639], [1.278, 1.807, 0.639], [3.832, 4.517, 1.916], [3.832, 0.903, 1.916], [1.278, 4.517, 1.916], [1.278, 0.903, 1.916], [0.0, 0.0, 1.916], [0.0, 3.613, 1.916], [2.555, 0.0, 1.916], [2.555, 3.613, 1.916], [0.0, 6.323, 3.194], [0.0, 2.71, 3.194], [2.555, 6.323, 3.194], [2.555, 2.71, 3.194], [1.278, 1.807, 3.194], [1.278, 5.42, 3.194], [3.832, 1.807, 3.194], [3.832, 5.42, 3.194], [3.833, 4.517, 4.467], [1.273, 4.517, 4.467], [1.274, 0.905, 4.477], [2.553, 3.616, 4.465], [3.828, 0.904, 4.474], [-0.002, 3.611, 4.467], [5.107, 0.002, 4.471], [2.551, 0.004, 4.468], [3.824, 5.427, 5.735], [1.283, 5.424, 5.736], [-0.007, 2.704, 5.745], [2.552, 6.336, 5.74], [5.11, 6.323, 5.749], [2.554, 2.703, 5.748], [1.271, 1.805, 5.758], [3.832, 1.798, 5.759], [0.002, 0.028, 7.007], [2.557, 3.622, 6.989], [3.84, 4.514, 7.001], [1.274, 4.513, 7.004], [0.001, 3.609, 7.016], [3.83, 0.91, 7.051], [1.281, 0.913, 7.046], [2.554, 0.006, 7.054], [3.823, 5.446, 8.258], [1.288, 5.448, 8.259], [2.556, 6.281, 8.257], [-0.0, 6.332, 8.299], [5.11, 2.724, 8.321], [3.839, 1.809, 8.361], [1.271, 1.808, 8.36], [2.555, 2.692, 8.333], [2.557, 3.782, 9.324], [5.111, 0.118, 9.44], [1.315, 4.529, 9.531], [3.799, 4.529, 9.531], [5.112, 3.698, 9.551], [3.906, 0.953, 9.643], [1.206, 0.953, 9.644], [2.556, 6.782, 10.404], [0.001, 1.617, 11.389], [3.86, 4.314, 11.611], [1.25, 4.313, 11.611], [5.111, 6.313, 12.465], [2.556, 2.53, 12.646], [2.555, 5.497, 13.832], [3.852, 0.858, 13.982], [1.258, 0.858, 13.982], [5.11, 3.565, 14.017], [-0.0, 6.279, 15.178], [2.555, 2.716, 15.19], [3.833, 4.504, 16.51], [1.276, 4.504, 16.51], [2.555, 7.188, 16.498], [5.11, 1.779, 16.569], [2.554, 2.686, 17.798], [5.11, 6.299, 17.82], [1.278, 0.889, 19.108], [3.831, 0.889, 19.108], [5.11, 3.575, 19.12], [2.554, 5.391, 19.049], [-0.001, 6.326, 20.427], [2.554, 2.662, 20.439]]}}], "notes_on_the_results": {"notes": ["the search could add or remove atoms at the chemical potentials given, as if from a reservoir, and the interface energy includes what that gained; had the two crystals been their only source, with pure elements left over, the same cells would give 3.14 J/m², or less if those elements reacted in turn"]}, "run_times": ["structure search with the learned potential PET-MAD (144 atoms): 1,211 s on 16 vCPUs (AMD EPYC).", "r²SCAN relaxation in our DFT code (144 atoms): 312 s on 16 vCPUs (AMD EPYC).", "r²SCAN single point in our DFT code (144 atoms): 579 s on 16 vCPUs (AMD EPYC)."]}